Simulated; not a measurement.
{"formula": "YScIr2", "space_group": "Fm-3m", "property": "relaxed structure and formation energy", "method": {"name": "r²SCAN", "program": "our DFT code", "known_error": "On alloys and other crystals with few anions or none in our tests, it missed measured formation enthalpies by 0.05 eV per atom and volumes by 1.5% on average. Its competing phases and elements may have used any of our builds. Put on one zero, their energies agreed within 0.13 meV per atom in nine of ten, but about one magnetic run in fifty ended in another state."}, "notes": ["A learned potential took the relaxation's first steps, and DFT finished it. No distortion of lower symmetry was looked for, except any that an order of spins or orbitals brings, so the crystal may be unstable against one.", "The values with spin–orbit coupling rest on a further run, with no atom moved. All the others leave it out. In our tests on six compounds, our DFT code and VASP differed by 0.01 eV per atom on average in the coupling's effect on the formation energy.", "The hull is built from a list of measured and predicted phases of these elements, in the same method. Most of those were relaxed by a learned potential and then loosely by DFT, which in a few left the potential's cell as it was.", "In our tests the cohesive energies of 22 transition metals missed by 0.4 eV per atom on average, and a compound carries its elements' errors in proportion.", "The states at the Fermi level are averaged over about 0.1 eV.", "The formation energy is relative to hcp Y (ferromagnetic in r²SCAN, unlike the real metal; the moments lower that metal by about 40 meV per Y atom), hcp Sc (ferromagnetic in r²SCAN, unlike the real metal; the moments lower that metal by about 40 meV per Sc atom) and fcc Ir."], "caution": "Some of these results are doubtful; see the notes after them.", "structure": {"cell": {"a": 6.638}, "sites": [["Y", "4a", 0, 0, 0], ["Sc", "4b", 0.5, 0.5, 0.5], ["Ir", "8c", 0.25, 0.25, 0.25]], "relaxed_in": "r²SCAN", "before_relaxation": {"source": "a calculated one from the Alexandria database", "space_group": "Fm-3m", "cell": {"a": 6.675}, "sites": [["Y", "4a", 0, 0, 0], ["Sc", "4b", 0.5, 0.5, 0.5], ["Ir", "8c", 0.25, 0.25, 0.25]]}}, "values": {"formation_energy_eV_per_atom": -0.932, "energy_above_hull_meV_per_atom": 61, "cohesive_energy_eV_per_atom": 6.53, "band_gap_eV": 0.0, "states_at_fermi_level_per_eV_per_atom": 0.32, "unenhanced_sommerfeld_coefficient_mJ_per_K2_per_mol_of_atoms": 0.76, "density_g_per_cm3": 11.77, "volume_Å3_per_atom": 18.28, "magnetic_order": "none", "list_of_orders": [{"order": "parallel spins", "energy_meV_per_magnetic_atom": -1.7}, {"order": "no moments", "energy_meV_per_magnetic_atom": 0}], "formation_energy_with_spin_orbit_eV_per_atom": -0.909, "band_gap_with_spin_orbit_eV": 0.0, "states_at_fermi_level_with_spin_orbit_per_eV_per_atom": 0.29, "dimensions_of_bonding": 3, "is_polar": false, "nearest_neighbours_Å": {"Sc–Ir": 2.87, "Y–Ir": 2.87}, "neighbours": {"Y": "8 Ir at 2.87 Å and 6 Sc at 3.32 Å", "Sc": "8 Ir at 2.87 Å and 6 Y at 3.32 Å", "Ir": "4 Sc at 2.87 Å, 4 Y at 2.87 Å and 6 Ir at 3.32 Å"}, "lowest_mixture_of_other_formulas": [{"formula": "ScIr", "space_group": "Pm-3m", "share_of_atoms": 0.5, "formation_energy_eV_per_atom": -1.122, "structure_is_from": "the Materials Project"}, {"formula": "Y4Ir3", "space_group": "R-3m", "share_of_atoms": 0.35, "formation_energy_eV_per_atom": -0.859, "structure_is_from": "Alexandria"}, {"formula": "YIr2", "space_group": "Fd-3m", "share_of_atoms": 0.15, "formation_energy_eV_per_atom": -0.872, "structure_is_from": "the Materials Project"}], "energy_above_that_mixture_meV_per_atom": 61}, "notes_on_the_results": {"notes": ["Another structure of this formula, one from Alexandria in space group P4/mmm, lies 33 meV per atom below the crystal. That structure has a formation energy of −0.964 eV per atom and 18.2 Å³ per atom, and is listed with 4 atoms in its primitive cell. On its own mesh of k-points, that structure's gap is zero in r²SCAN.", "This is the lowest state found from two collinear starts. The list's distances and energies, per Ir, are from rougher runs with fewer k-points, on the structure relaxed from parallel spins. With the two compared states relaxed and with the full k-points, none of them keeps its moments."]}, "run_times": {"relaxation_and_ground_state": ["The learned potential PET-MAD, first guess at the structure, which DFT may not use (4 atoms): 16 s on 4 vCPUs (Intel Xeon).", "Our DFT code, r²SCAN single point, 4 runs (4 atoms): from 4 s (432 k-points, light settings) to 7 s (432 k-points, spin-polarised, light settings) on 4 vCPUs (Intel Xeon), summing to 22 s.", "Our DFT code, r²SCAN relaxation, 2 runs (4 atoms, 4 steps): 9 s (8×8×8 k-mesh) and 12 s (14×14×14 k-mesh) on 4 vCPUs (Intel Xeon).", "Our DFT code, r²SCAN relaxation, 2 runs (4 atoms, 14×14×14 k-mesh, spin-polarised, 4 steps): 9 to 16 s each on 16 vCPUs (Intel Xeon).", "Our DFT code, r²SCAN single point with band energies (4 atoms, 9×9×9 k-mesh, bands at 108 k-points): 7 s on 4 vCPUs (Intel Xeon).", "Our DFT code, r²SCAN single point with density of states (4 atoms, 12×12×12 k-mesh): 13 s on 4 vCPUs (Intel Xeon).", "Our DFT code, r²SCAN+SOC single point with density of states (4 atoms, 12×12×12 k-mesh): 6 s on 16 vCPUs (Intel Xeon).", "Together these used 14 vCPU-minutes."]}}